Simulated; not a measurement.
{"formula": "Ba4Rh2CuZn", "space_group": "P-6m2", "property": "electric field gradients and quadrupole couplings", "method": {"name": "r²SCAN+rVV10", "program": "dft", "known_error": "In our tests on 74 crystals, 83 quadrupole couplings of various elements lay typically 10% from the measured ones, and within 25% four times in five, though small ones can be far off."}, "notes": ["The gradients are for atoms at rest. Vzz is the tensor's principal value of largest size. A coupling is the size of eQVzz/h, for the isotope's tabulated quadrupole moment Q (Stone, IAEA, INDC(NDS)-0833, 2021). A site's number counts its element's sites in the structure's order."], "structure": {"cell": {"a": 4.394, "c": 16.929}, "sites": [["Ba", "2g", 0, 0, 0.3747], ["Ba", "2h", "1/3", "2/3", 0.119], ["Rh", "1e", "2/3", "1/3", 0], ["Rh", "1f", "2/3", "1/3", 0.5], ["Cu", "1a", 0, 0, 0], ["Zn", "1d", "1/3", "2/3", 0.5]], "relaxed_in": "r²SCAN+rVV10", "starting_structure": "a calculated one from the Open Quantum Materials Database"}, "values": {"sites": {"Ba1": {"Vzz_1e21_V_per_m2": -6.59, "asymmetry": 0.0, "isotope": "137Ba", "quadrupole_coupling_size_MHz": 37.6, "highest_NQR_line_MHz": 18.8}, "Ba2": {"Vzz_1e21_V_per_m2": -5.55, "asymmetry": 0.0, "isotope": "137Ba", "quadrupole_coupling_size_MHz": 31.7, "highest_NQR_line_MHz": 15.8}, "Rh1": {"Vzz_1e21_V_per_m2": 6.08, "asymmetry": 0.0}, "Rh2": {"Vzz_1e21_V_per_m2": 7.57, "asymmetry": 0.0}, "Cu": {"Vzz_1e21_V_per_m2": 5.56, "asymmetry": 0.0, "Vzz_axis": "along c", "isotope": "63Cu", "quadrupole_coupling_size_MHz": 29.6, "highest_NQR_line_MHz": 14.8}, "Zn": {"Vzz_1e21_V_per_m2": 8.42, "asymmetry": 0.0, "isotope": "67Zn", "quadrupole_coupling_size_MHz": 24.8, "highest_NQR_line_MHz": 7.45}}}, "ground_state": {"method": "r²SCAN+rVV10", "program": "dft", "energy_above_hull_meV_per_atom": 5, "magnetic_order": "none"}, "notes_on_the_results": {"notes": ["By Löwdin's projections, Cu's d orbitals hold 9.73 electrons, and dxy + dx²−y² − (dxz + dyz)/2 − dz² is −0.03, with z along the axis of Vzz. These counts move charge from anions to cations, so they compare only between sites with like neighbours, and to about 0.03 electron. A positive imbalance makes Vzz more positive, but uneven p orbitals, which aren't counted, often outweigh it.", "At Ba1, Ba2, Rh1, Rh2 and Zn, a coarser mesh of k-points may change the gradient by up to a quarter, or by 0.04 × 10²¹ V/m² where it is small."]}, "run_times": {"this_property": ["r²SCAN+rVV10 single point with electric field gradients, 2 runs (8 atoms): 24 s (900 k-points) and 29 s (1,805 k-points) on 16 vCPUs (AMD EPYC).", "r²SCAN+rVV10 single point (8 atoms, 363 k-points): 46 s on 4 vCPUs (AMD EPYC).", "Together these used 17 vCPU-minutes."]}}